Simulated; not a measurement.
{"formula": "BaSrMgAs2", "space_group": "Cmc2_1", "property": "electronic permittivity and Born charges", "method": {"name": "HSE06 perturbation theory, with the ions held, on the structure from r²SCAN+rVV10", "program": "dft", "known_error": "In our tests of HSE06 on 19 crystals without moments, the electronic permittivity was typically 2% from the measured one, and at worst 35% too low."}, "notes": ["The indices and the reflectance, at normal incidence, hold well below the gap and above the vibrations, and the polarisability is by Clausius and Mossotti's relation. A single permittivity is a mean over directions, and the single index and the reflectance follow from the mean electronic permittivity. The principal indices are listed lowest first, and the birefringence is their spread.", "Tensors have x along a and y in the plane of a and b, and a Born tensor is that of the atom at its site's listed position, with a row for each direction of the field. An element's sites are numbered in the structure's order.", "The structure's stability wasn't tested in HSE06.", "The remaining notes are on the crystal's structure and ground state.", "The gap in r²SCAN+rVV10 is typically 20 to 30% too narrow, by our tests."], "caution": "Some of these results are doubtful; see the notes after them.", "values": {"electronic_permittivity": 7.67, "refractive_index": 2.77, "principal_refractive_indices": [2.759, 2.771, 2.776], "birefringence": 0.016, "reflectance_below_the_gap": 0.22, "electronic_polarisability_Å3_per_formula_unit": 24.8, "electronic_permittivity_tensor": [[7.7, 0, 0], [0, 7.61, 0], [0, 0, 7.68]], "born_charges_e": [{"site": "Ba", "mean": 2.53, "tensor": [[2.35, 0, 0], [0, 3.14, 0.5], [0, 0.49, 2.1]]}, {"site": "Sr", "mean": 2.05, "tensor": [[2.27, 0, 0], [0, 1.57, 0.11], [0, 0.14, 2.32]]}, {"site": "Mg", "mean": 1.68, "tensor": [[1.89, 0, 0], [0, 1.52, 0.08], [0, -0.1, 1.63]]}, {"site": "As1", "mean": -3.13, "tensor": [[-3.27, 0, 0], [0, -3.24, 0.09], [0, 0.05, -2.86]]}, {"site": "As2", "mean": -3.13, "tensor": [[-3.23, 0, 0], [0, -2.99, -0.42], [0, -0.16, -3.18]]}]}, "structure": {"cell": {"a": 4.53, "b": 17.522, "c": 7.593}, "sites": [["Ba", "4a", 0, 0.2026, 0], ["Sr", "4a", 0, 0.0322, 0.3169], ["Mg", "4a", 0, 0.4079, 0.1643], ["As", "4a", 0, 0.1644, 0.5801], ["As", "4a", 0, 0.4435, 0.522]], "relaxed_in": "r²SCAN+rVV10", "starting_structure": "a calculated one, made by putting other elements into a structure from the Materials Project or the Crystallography Open Database and relaxing it with the learned potential PET-OMat"}, "ground_state": {"method": "r²SCAN+rVV10", "program": "dft", "energy_above_hull_meV_per_atom": 0, "magnetic_order": "none"}, "notes_on_the_results": {"notes": ["Where the gap without exact exchange is narrow or closed, as it is here, HSE06's electronic permittivity can be far off."]}, "run_times": {"this_property": ["HSE06 single point (10 atoms, 36 k-points): 21 s on 16 vCPUs (AMD EPYC).", "HSE06 DFPT permittivity and Born charges with their ground state (10 atoms, 36 k-points, 288-point k-mesh for the field's response in a reduced basis, 768-point k-mesh for the sum of the electric susceptibility, 12-point k-mesh for the exact exchange in that response): 47 min on 32 vCPUs (Intel Xeon).", "Together these used 25 vCPU-hours."]}}